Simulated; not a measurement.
{"property": "migration barrier of a dopant or an impurity", "host": "La2O3", "host_structure": "hexagonal", "guest": "Zn", "defect": "interstitial Zn", "charge": 0, "unpaired_electrons": 0, "choice_of_charge": "A rough first look in r²SCAN tried the charges +2 and 0. This one was taken as the lowest of those over part of the gap. It needn't be the stable one at a given Fermi level.", "definition": "The highest point of the lowest path that was found on which the guest can travel without end in at least one direction, counted from the defect's lowest form (a form is a relaxed local minimum), at a fixed charge and spin. As for diffusion in equilibrium, the path needn't pass through that form, though a guest that starts there has to get out of it first. The guest may take a host atom's site while that atom stays beside it (within 3.3 Å for the lowest form, unless the path has a lower one, and about 4.7 Å on the way, or 0.3 Å more in the larger cell). It leaves out the energy to form the defect, and any trapping at others.", "method": "Plane-wave PAW DFT in our DFT code, on the host's r²SCAN lattice, with the supercell fixed and all atoms free. Forms were relaxed from many starts and joined by climbing-image elastic bands, in r²SCAN at 420 eV, in 90 sites with one mean-value k-point. The search then went on from its low forms and hops in 240 sites with the Γ point. In all it took 76 relaxations and 48 bands in r²SCAN. r²SCAN's barrier is from single points on the deciding structures, at 520 eV with one mean-value k-point. HSE06's adds to each of those the change from r²SCAN to HSE06 in the 90-site cell, where both relaxed the forms and the bands. HSE06 had no search of its own. The barrier has no spin polarisation. Single points at 420 eV, with the searches' k-points, then tested the lowest form and the highest saddle against r²SCAN's triplet and, if that lay under 2.5 eV above, against a start with opposite spins. Warnings about magnetism can come from those. There is no zero-point, thermal, spin–orbit or added dispersion term.", "known_errors": "Against measured barriers of interstitials, r²SCAN missed 13 in covalent semiconductors, mostly silicon, by 0.11 eV on average (at worst 0.75 too low); 5 of H, Li and He in TiO₂, SnO₂ and In₂O₃ by 0.42 eV on average (at worst 1.15 too low); and 10 loosely measured ones, most in nitrides, by 0.43 eV on average (at worst 1.15 too low). HSE06 did about as well. None was of a halogen or in HfO₂, ZrO₂ or Al₂O₃, and a measured barrier can include trapping or be along a harder direction. The search can miss a lower form or path. A second one, with other random starts and twice the effort, moved 3 of 97 barriers by over 0.1 eV. VASP, on the same structures, came within 0.02 eV of 18 r²SCAN barriers of closed-shell defects in hosts with a gap, on average, and 0.11 at worst.", "migration_barrier_eV": {"r2SCAN": 0.92, "HSE06": 0.71}, "r2SCAN_barrier_is_for_travel": "within the (0 0 1) plane", "directions": {"about": "These are r²SCAN's as relaxed, and those by extent count from form A. Directions and planes are in the conventional cell, and stand for their equivalents, which together may span more dimensions than one path does. All but the lowest had a lighter search, and so are upper bounds.", "r2SCAN_barriers_by_extent_of_travel_eV": {"within the (0 0 1) plane": 0.91, "in all three dimensions": 1.98}}, "path": {"about": "Structures and energies here are r²SCAN's as relaxed, before the final single points, and energies count from form A. A letter stands for all of a form's copies by symmetry, and a hop may be taken either way. Up to five of the lowest forms are listed, with those on the path. Other atoms than those named may lie well off their sites.", "forms": {"A": {"r2SCAN_energy_eV": 0.0, "is": "Zn between the sites. Nearest to the guest are 2 O at 2.18 to 2.19 Å and 2 O at 2.58 Å."}, "B": {"r2SCAN_energy_eV": 0.9, "is": "Zn 0.3 Å from a site of O, with a displaced O atom 1.8 Å from it. Nearest to the guest are 1 O at 1.81 Å."}, "C": {"r2SCAN_energy_eV": 1.81, "is": "Zn 0.4 Å from a site of O, with a displaced O atom 1.8 Å from it. Nearest to the guest are 1 O at 1.82 Å."}}, "hops": [{"hop": 1, "between": ["A", "A"], "largest_moves": "Zn by 3.2 Å", "r2SCAN_energies_along_it_eV": [0.0, 0.13, 0.2, 0.28, 0.74, 0.91, 0.74, 0.28, 0.2, 0.12, 0.0], "is_the_highest": true}], "a_sequence_of_hops_that_repeats": [1], "at_the_highest_saddle": "Nearest to the guest are 1 O at 1.94 Å."}, "r2SCAN_as_relaxed_by_sites_in_the_supercell_eV": {"90": 1.1, "240": 0.91, "90, for the larger cell's form and saddle": 1.1}, "structures": {"about": "The cells are the host's r²SCAN ones. The atoms are those within 4.5 Å of the guest, in Å from it, as r²SCAN relaxed them. The saddle needn't lie beside the lowest form.", "space_group": "P-3m1 (164)", "conventional_cell_ang": [[3.936, 0.0, 0.0], [-1.968, 3.408, 0.0], [0.0, 0.0, 6.124]], "supercell_ang": [[15.743, 0.0, 0.0], [-7.872, 13.634, 0.0], [0.0, 0.0, 18.372]], "lowest_form": ["Zn 0.00 0.00 0.00", "O -1.65 1.11 -0.90", "O -1.65 -1.12 0.91", "O 0.30 -2.37 -0.95", "O 0.30 2.37 0.97", "La -1.75 -1.26 -1.71", "La -1.75 1.25 1.73", "La 0.38 2.34 -1.57", "La 0.38 -2.34 1.59", "O 2.44 1.22 -0.96", "O 2.44 -1.22 0.98", "La 2.30 -1.12 -1.50", "La 2.30 1.12 1.52", "O 0.38 0.00 -3.14", "O 0.37 0.00 3.16", "O -3.62 2.30 0.90", "O -3.62 -2.31 -0.88"], "highest_saddle": ["Zn 0.00 0.00 0.00", "O -0.53 0.31 1.84", "O -0.52 2.26 -1.01", "O -2.22 -0.68 -1.01", "La -0.50 0.29 -2.57", "La 1.75 -1.01 1.88", "La -2.57 -0.90 1.44", "La -0.51 2.68 1.44", "O 1.62 -0.93 -2.53", "O 3.41 0.12 0.66", "O 1.61 -3.01 0.66", "O -0.37 -2.36 2.97", "O 1.86 1.50 2.97", "La 1.53 -3.14 -1.80", "La 3.48 0.25 -1.80", "O -2.43 -3.10 0.70", "O 1.47 3.66 0.70", "O 1.43 1.78 -3.42", "O -0.82 -2.12 -3.42", "La 1.44 3.59 -1.76", "La -2.39 -3.05 -1.76", "O -2.77 1.60 2.93", "La -0.44 0.25 4.31", "O -0.43 -4.23 -1.11", "O 3.45 2.49 -1.11", "O -2.53 1.46 -3.34", "La -0.41 -4.23 1.32", "La 3.46 2.47 1.32", "O -4.42 0.26 0.65", "O -2.43 3.70 0.65"]}, "warnings_in_any_run_including_those_set_aside": {"cutoff_below_recommended": "The cutoff of 420 eV is below the recommended 500 eV.", "neb_end_point": "The last end point is at least 0.838 eV higher than another geometry on the same side of the energy maximum, so the barrier from this end point is underestimated.", "lost_moment": "An atom or the cell lost its initial magnetic moment."}, "run_times": ["a first look at one charge, with several r²SCAN relaxations side by side, in our DFT code (91 atoms): 374 s on 16 vCPUs (AMD EPYC).", "a stretch of the search, which is many r²SCAN relaxations and elastic bands, in our DFT code, 3 runs (91 to 241 atoms): 3,655 to 6,632 s each on 16 vCPUs (AMD EPYC).", "r²SCAN single point, in our DFT code, 2 runs (91 atoms): 32 to 34 s each on 16 vCPUs (AMD EPYC).", "r²SCAN single point, at the higher cutoff and on the finer mesh, in our DFT code, 2 runs (241 atoms): 165 to 168 s each on 16 vCPUs (AMD EPYC).", "relaxations in r²SCAN and then in HSE06, in our DFT code (91 atoms): 167 s on 16 vCPUs (AMD EPYC).", "elastic bands in r²SCAN and then in HSE06, with their ends' relaxations, in our DFT code (91 atoms): 1,077 s on 16 vCPUs (AMD EPYC).", "HSE06 single point, in our DFT code (91 atoms): 89 s on 16 vCPUs (AMD EPYC).", "r²SCAN single points that test a closed shell against spin-polarised states, in our DFT code (241 atoms): 538 s on 16 vCPUs (AMD EPYC).", "r²SCAN and HSE06 single points that test a closed shell against spin-polarised states, in our DFT code, 2 runs (91 atoms): 545 to 596 s each on 16 vCPUs (AMD EPYC)."]}